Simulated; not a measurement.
{"series": "AlClF* → AlCl* + F*, on the clean faces of conductors", "what_changes": "the face", "about": "These values are gathered from the members' own records, and the series may have further members that aren't given here. A pair of members is compared in the methods that have both. The methods disagree on it if two put it in opposite orders, each by more than any stated margin, and it's otherwise too close to tell if one is within that margin. Signs are counted likewise. A percentage is null where the mean size is within the margin. Agreement between methods doesn't show that they're right.", "quantities": [{"quantity": "the reaction's energy, in eV", "methods_and_checks": ["Plane-wave PAW DFT. rev-vdW-DF2 made the structures and vibrations, from starts that learned potentials proposed, and r²SCAN+rVV10, optB88-vdW and RPBE are single points on those structures. optB88-vdW is close kin to rev-vdW-DF2, so their agreement shows little, and RPBE has no dispersion, so it binds large fragments too weakly. A star marks what is adsorbed. Each fragment is alone in its cell on a clean face, where a film that grows is crowded and rough. Energies are electronic, with no zero-point energy unless they say so. Against 9 binding energies of H, O and small molecules on Ru, Rh and Ir, derived from measurements, the mean absolute error was 0.33 eV (29% of the mean size) in rev-vdW-DF2, 0.49 (43%) in r²SCAN+rVV10, 0.33 (29%) in optB88-vdW and 0.29 (25%) in RPBE. In rev-vdW-DF2, all of them were too strong. RPBE's error is mostly that of NH₃ and two alkanes, which it binds too weakly or not at all. In rev-vdW-DF2, 7 differences between them of over 0.2 eV (0.61 on average) were 25% off, and 100% had the right sign. So rev-vdW-DF2 missed our pass mark (0.2 eV and 25%, with differences under 50% off and 85% right in sign). Trends between faces are barely tested. No measured case had a halogen, a precursor or a large ligand, or was on Mo or a compound. In all 26 whole reactions that were checked against tabulated enthalpies (of metal halides, carbonyls and RuO₄), all four methods put the way from the gaseous precursor to the film too far uphill, by a mean 1.6 to 1.9 eV a molecule (47% to 57% of the mean size). Their spread doesn't show this error, and how it's shared among the steps is unknown."], "members": [{"member": "Al₃Ta(110)", "rev-vdW-DF2": 0.66, "r²SCAN+rVV10": 0.8, "optB88-vdW": 0.65, "RPBE": 0.64}, {"member": "Al₃Ti(110)", "rev-vdW-DF2": 0.49, "r²SCAN+rVV10": 0.54, "optB88-vdW": 0.51, "RPBE": 0.46}, {"member": "CoAl(110)", "rev-vdW-DF2": 0.55, "r²SCAN+rVV10": 0.53, "optB88-vdW": 0.52, "RPBE": 0.53}, {"member": "D0₂₃-ZrAl₃(110)", "rev-vdW-DF2": 0.29, "r²SCAN+rVV10": 0.24, "optB88-vdW": 0.32, "RPBE": 0.25}, {"member": "IrAl(110)", "rev-vdW-DF2": 0.83, "r²SCAN+rVV10": 0.92, "optB88-vdW": 0.81, "RPBE": 0.71}, {"member": "NiAl(100)", "rev-vdW-DF2": -0.42, "r²SCAN+rVV10": -0.4, "optB88-vdW": -0.44, "RPBE": -0.56}, {"member": "NiAl(110)", "rev-vdW-DF2": 0.78, "r²SCAN+rVV10": 0.88, "optB88-vdW": 0.77, "RPBE": 0.68}, {"member": "Ni₂Al₃(10-11)", "rev-vdW-DF2": -0.31, "r²SCAN+rVV10": -0.33, "optB88-vdW": -0.29, "RPBE": -0.45}, {"member": "RhAl(110)", "rev-vdW-DF2": 0.66, "r²SCAN+rVV10": 0.69, "optB88-vdW": 0.66, "RPBE": 0.57}, {"member": "RuAl(100)", "rev-vdW-DF2": 0.38, "r²SCAN+rVV10": 0.56, "optB88-vdW": 0.36, "RPBE": 0.22}, {"member": "RuAl(110)", "rev-vdW-DF2": 0.57, "r²SCAN+rVV10": 0.62, "optB88-vdW": 0.55, "RPBE": 0.6}, {"member": "γ-TiAl(110)", "rev-vdW-DF2": 0.37, "r²SCAN+rVV10": 0.44, "optB88-vdW": 0.38, "RPBE": 0.39}], "agreement": {"margin": 0.05, "all methods but RPBE": {"on_each_member's_sign": {"agree": 12, "disagree": 0}, "on_each_pair's_order": {"agree": 57, "disagree": 0, "too_close_to_tell": 9}}, "all methods": {"on_each_member's_sign": {"agree": 12, "disagree": 0}, "on_each_pair's_order": {"agree": 53, "disagree": 1, "too_close_to_tell": 12}}, "r²SCAN+rVV10 against rev-vdW-DF2": {"on_each_member's_sign": {"agree": 12, "disagree": 0}, "on_each_pair's_order": {"agree": 59, "disagree": 0, "too_close_to_tell": 7}, "mean_difference": 0.0533, "mean_absolute_difference_as_percent_of_the_mean_size": 13.0, "mean_absolute_difference_in_changes_between_members_as_percent_of_their_mean_size": 18.7}, "optB88-vdW against rev-vdW-DF2": {"on_each_member's_sign": {"agree": 12, "disagree": 0}, "on_each_pair's_order": {"agree": 59, "disagree": 0, "too_close_to_tell": 7}, "mean_difference": -0.00417, "mean_absolute_difference_as_percent_of_the_mean_size": 3.3, "mean_absolute_difference_in_changes_between_members_as_percent_of_their_mean_size": 5.3}, "RPBE against rev-vdW-DF2": {"on_each_member's_sign": {"agree": 12, "disagree": 0}, "on_each_pair's_order": {"agree": 57, "disagree": 0, "too_close_to_tell": 9}, "mean_difference": -0.0675, "mean_absolute_difference_as_percent_of_the_mean_size": 14.4, "mean_absolute_difference_in_changes_between_members_as_percent_of_their_mean_size": 18.2}}}, {"quantity": "the barrier, as the rise from the reactants to the highest of them, the top and the products, in eV", "methods_and_checks": ["Plane-wave PAW DFT. rev-vdW-DF2 made the structures and vibrations, from starts that learned potentials proposed, and r²SCAN+rVV10, optB88-vdW and RPBE are single points on those structures. optB88-vdW is close kin to rev-vdW-DF2, so their agreement shows little, and RPBE has no dispersion, so it binds large fragments too weakly. A star marks what is adsorbed. Each fragment is alone in its cell on a clean face, where a film that grows is crowded and rough. Energies are electronic, with no zero-point energy unless they say so. Against 15 barriers of small molecules on Ru, Rh, Ir and NiAl, derived from measurements (three are those of functionals that match molecular beams, one of them RPBE), the mean absolute error was 0.41 eV (46% of the mean size) in rev-vdW-DF2, 0.50 (55%) in r²SCAN+rVV10, 0.35 (39%) in optB88-vdW and 0.16 (18%) in RPBE. On average rev-vdW-DF2 put the 7 from the gas 0.56 eV (77%) too low, the 5 splittings on the surface 0.29 eV (31%) too low and the 3 recombinations 0.28 eV (22%) too high. In rev-vdW-DF2, 29 differences between them of over 0.2 eV (0.87 on average) were 58% off, and 86% had the right sign. So rev-vdW-DF2 missed our pass mark (0.2 eV and 25%, with differences under 50% off and 85% right in sign). RPBE met it. Trends between faces are barely tested. No measured case had a halogen, a precursor or a large ligand, or was on Mo or a silicide. In all 26 whole reactions that were checked against tabulated enthalpies (of metal halides, carbonyls and RuO₄), all four methods put the way from the gaseous precursor to the film too far uphill, by a mean 1.6 to 1.9 eV a molecule (47% to 57% of the mean size). Their spread doesn't show this error, and how it's shared among the steps is unknown."], "members": [{"member": "Al₃Ta(110)", "rev-vdW-DF2": 0.66, "r²SCAN+rVV10": 0.8, "optB88-vdW": 0.67, "RPBE": 0.65}, {"member": "Al₃Ti(110)", "rev-vdW-DF2": 0.57, "r²SCAN+rVV10": 0.67, "optB88-vdW": 0.58, "RPBE": 0.56}, {"member": "CoAl(110)", "rev-vdW-DF2": 0.67, "r²SCAN+rVV10": 0.71, "optB88-vdW": 0.64, "RPBE": 0.63}, {"member": "D0₂₃-ZrAl₃(110)", "rev-vdW-DF2": 0.53, "r²SCAN+rVV10": 0.6, "optB88-vdW": 0.54, "RPBE": 0.47}, {"member": "IrAl(110)", "rev-vdW-DF2": 1.01, "r²SCAN+rVV10": 1.02, "optB88-vdW": 1.04, "RPBE": 1.06}, {"member": "NiAl(100)", "rev-vdW-DF2": 0.38, "r²SCAN+rVV10": 0.52, "optB88-vdW": 0.35, "RPBE": 0.34}, {"member": "NiAl(110)", "rev-vdW-DF2": 0.79, "r²SCAN+rVV10": 0.92, "optB88-vdW": 0.77, "RPBE": 0.72}, {"member": "Ni₂Al₃(10-11)", "rev-vdW-DF2": 0.34, "r²SCAN+rVV10": 0.33, "optB88-vdW": 0.34, "RPBE": 0.31}, {"member": "RhAl(110)", "rev-vdW-DF2": 0.84, "r²SCAN+rVV10": 0.97, "optB88-vdW": 0.82, "RPBE": 0.78}, {"member": "RuAl(100)", "rev-vdW-DF2": 0.63, "r²SCAN+rVV10": 0.85, "optB88-vdW": 0.59, "RPBE": 0.56}, {"member": "RuAl(110)", "rev-vdW-DF2": 0.59, "r²SCAN+rVV10": 0.62, "optB88-vdW": 0.57, "RPBE": 0.6}, {"member": "γ-TiAl(110)", "rev-vdW-DF2": 0.56, "r²SCAN+rVV10": 0.66, "optB88-vdW": 0.57, "RPBE": 0.52}], "agreement": {"margin": 0.05, "all methods but RPBE": {"on_each_member's_sign": {"agree": 12, "disagree": 0}, "on_each_pair's_order": {"agree": 48, "disagree": 0, "too_close_to_tell": 18}}, "all methods": {"on_each_member's_sign": {"agree": 12, "disagree": 0}, "on_each_pair's_order": {"agree": 46, "disagree": 1, "too_close_to_tell": 19}}, "r²SCAN+rVV10 against rev-vdW-DF2": {"on_each_member's_sign": {"agree": 12, "disagree": 0}, "on_each_pair's_order": {"agree": 51, "disagree": 0, "too_close_to_tell": 15}, "mean_difference": 0.0917, "mean_absolute_difference_as_percent_of_the_mean_size": 14.8, "mean_absolute_difference_in_changes_between_members_as_percent_of_their_mean_size": 35.9}, "optB88-vdW against rev-vdW-DF2": {"on_each_member's_sign": {"agree": 12, "disagree": 0}, "on_each_pair's_order": {"agree": 51, "disagree": 0, "too_close_to_tell": 15}, "mean_difference": -0.0075, "mean_absolute_difference_as_percent_of_the_mean_size": 3.0, "mean_absolute_difference_in_changes_between_members_as_percent_of_their_mean_size": 11.8}, "RPBE against rev-vdW-DF2": {"on_each_member's_sign": {"agree": 12, "disagree": 0}, "on_each_pair's_order": {"agree": 51, "disagree": 0, "too_close_to_tell": 15}, "mean_difference": -0.0308, "mean_absolute_difference_as_percent_of_the_mean_size": 6.5, "mean_absolute_difference_in_changes_between_members_as_percent_of_their_mean_size": 18.8}}}]}